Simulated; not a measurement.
{"formula": "C", "crystal": "diamond", "space_group": "Fd-3m", "property": "how much a point defect lowers the lattice thermal conductivity", "of": {"defect": "As between the atoms", "charge": 1, "unpaired_electrons": 2, "masses_amu": {"As": 74.9}, "1e20_per_cm3_as_percent_of_the_atoms": 0.056}, "series": ["Defects between the atoms in diamond, at a charge of +1, as scatterers of heat", "As between the atoms in diamond, at each charge, as a scatterer of heat", "As between the atoms in different crystals, at a charge of +1, as a scatterer of heat"], "method": {"programs": "VASP 6.6.1 for the forces, phono3py 4.13 for three-phonon scattering and the Boltzmann equation, FourPhonon 1.3 for four-phonon scattering, and our own scripts for the sum over the three lowest branches, isotope scattering (by Tamura's formula), relaxations, force constants and T-matrix", "steps": ["The defect's spin and starting structure were taken from a separate search of ours in VASP, among several structures. ", "It was relaxed in r²SCAN in supercells of 64 and 216 sites, and from r²SCAN's structure in HSE06 and in PBEsol in 64, each at that method's own lattice constants, in a uniform background charge, with its spin held. Since one k-point can distort a defect in the small supercell, r²SCAN relaxed it there with 4 symmetric ones, and the force that one alone then leaves was taken out of the other two methods' relaxations. Its distances and stretching constants are given for the large supercell in r²SCAN, and for the small one in the other two. ", "In each of those, force constants were calculated for the guest and its first neighbours, and for any far-moved or spin-bearing atoms and their neighbours, by moves of ±0.02 Å, with symmetry used for equivalent atoms. In r²SCAN's small supercell that was done for the nearest 21 atoms, out to about the second neighbours, and every method takes the outer ones' part from there. HSE06 and PBEsol take the change from the small supercell to the large one from r²SCAN. Further out, to about 7 Å, the change in the force constants comes from the defect's strain and the pure crystal's third-order constants.", "Each phonon's rate of scattering is the T-matrix's, which holds to all orders for one defect in an endless crystal (after Mingo and others, 2010). It's averaged over the defect's orientations, multiplied by the concentration, and added to the phonon's other rates. A rate that is given for a frequency is a weighted mean over the phonons within about 12% of it, each scaled to it as the fourth power (or within about 20% and as the square, for the pure crystal's). So near a sharp resonance it can be far from the rate at that very frequency. Mass and bonds interfere, so their separate parts don't add up to the whole. A resonance here is a frequency at which one scattering channel's phase shift rises through an odd multiple of π/2, where that channel scatters as strongly as it can. It may be sharp or very broad, and is counted only if the shift goes on by at least 0.1π before it falls back. The shifts are found with the crystal's spectrum smoothed over about 0.2% of its highest frequency, so a resonance that needs a sharper feature of that spectrum, such as a flat band's edge, isn't counted. In 200 tests on coarser grids of frequencies and wavevectors, 96% gave the same result within 3%. In the others the lowest resonance moved by up to 60%, or was found on only one grid.", "The pure crystal was relaxed in each method, at 0 K and with no thermal expansion. HSE06's was relaxed in r²SCAN with the hybrid's change in the forces and stress added, as found in a supercell of 64 atoms.", "Its harmonic force constants come from moving each atom by ±0.02 Å, in r²SCAN in a supercell of 216 atoms. HSE06's and PBEsol's are those, plus the method's own difference from r²SCAN in 64 atoms. Each supercell has one k-point, away from Γ, and a cutoff of 420 eV.", "Its third- and fourth-order constants were fitted to the forces in small, randomly shaken supercells, in r²SCAN and in PBEsol. HSE06 has no fit of its own. It takes r²SCAN's, with the third order multiplied by 1.06, the ratio of the two methods' cubic forces in one shaken supercell.", "The conductivity is the lattice's alone, with three-phonon, four-phonon and natural isotope scattering, and is a mean over directions unless one is named. Relaxation times were summed over a mesh of 29,791 wavevectors, except in the three lowest branches, which our own script summed over 6,000 distinct ones that crowd towards Γ. There the three- and four-phonon rates are interpolated, with the three-phonon ones near Γ calculated on meshes two and four times as fine. For longer waves than were calculated, both are taken to fall as the square of the frequency. What the full solution of the Boltzmann equation adds to the relaxation times' result was taken from a mesh of 9,261 wavevectors, and the tunnelling between branches was added."], "known_error": "This method missed our pass mark against measurements at 300 K. For 11 impurities that give few free carriers, r²SCAN's added thermal resistivity is typically off by a factor of 1.6, either way, where the mark was 1.5. The worst three are off by 2.5 to 3, and the conductivity itself typically by 22%. Of 21 pairs of their samples that differ clearly, 15 are in the right order. A twelfth impurity gave no result. No interstitial is in that check. It's much worse for dopants that give free carriers. For five in Si, 3C-SiC and GaN, the measured added resistivity is typically four times r²SCAN's, and can be far more, probably because the carriers' own scattering is left out. So these values aren't those of a crystal with that many free carriers. The change in the force constants is cut off beyond the nearest atoms, in every method alike. Against r²SCAN's own forces for a frozen sound wave, on ten dopants, that put the bonds' part of the scattering off by about 10% in the middle of the acoustic band, and by a typical factor of 1.5 (2.7 at worst) at the lowest frequencies tested, either way. Against published calculations of 12 defects, r²SCAN's added resistivity is within 40% for nine. For three shallow dopants it's about two to four times smaller than theirs, which we haven't explained."}, "structure": {"host": {"sites_in_r²SCAN": [["C", "8a", 0.125, 0.125, 0.125]], "origin_choice": 2, "starting_structure": "a measured one from the Crystallography Open Database"}, "the_guest's_place_in_r²SCAN_as_fractions_of_the_cell": [0.637, 0.137, 0.651], "nearby_atoms_in_r²SCAN_in_Å_from_the_guest_with_x_along_a_and_y_in_the_plane_of_a_and_b": [["As", 0.0, 0.0, 0.0], ["C", -1.18, -1.18, -0.38], ["C", 1.01, -1.07, 0.96], ["C", -1.07, 1.01, 0.97], ["C", 0.97, 0.97, -1.14], ["C", -0.89, -0.89, -1.61], ["C", 1.8, -0.06, 1.75], ["C", 1.78, 1.78, -0.11], ["C", -0.06, 1.8, 1.75], ["C", 1.78, -1.86, -0.08], ["C", -1.86, 1.78, -0.08], ["C", -0.04, -1.88, 1.76], ["C", -1.88, -0.04, 1.76], ["C", 1.79, -0.04, -1.94], ["C", -0.03, 1.79, -1.94]]}, "notes": {"on all the methods": ["These values are for this defect alone, spread at random, with no clusters or precipitates. The higher concentrations may be far more than the crystal can dissolve.", "A charged defect comes with free carriers or with other defects that balance its charge, and their own scattering is left out, as is any heat that carriers conduct. For a shallow dopant, the free carriers can scatter more than the dopant does.", "Scattering by the defect's spin, or by its hopping between equivalent distortions, is left out.", "Spin–orbit coupling is left out.", "In r²SCAN, the added resistivity at 1e20 per cm³ changes by 1.3% without the finest mesh of wavevectors, by relaxation times, and by 0.55% if the second neighbours' own force constants come from the strain alone.", "In the small supercell, one k-point leaves a force of up to 0.18 eV/Å in r²SCAN on the structure that was relaxed with several. So the defect feels its periodic images strongly there, and the other methods' differences from r²SCAN are less sure.", "The pure crystal's own force constants and scattering rates were calculated once beforehand, in 65 core-hours, which the runs below leave out.", "VASP prints its BRMIX warning once in a charged cell's first, rough run, since that starts from neutral atoms' density. That one is harmless."]}, "run_times": ["r²SCAN relaxation in VASP, 2 runs (65 to 217 atoms): 405 to 1,029 s each on 32 vCPUs (AMD EPYC).", "r²SCAN relaxation in VASP (65 atoms): 70 s on 16 vCPUs (AMD EPYC).", "r²SCAN force constants in VASP, 2 runs (65 atoms): 266 to 1,691 s each on 16 vCPUs (AMD EPYC, Intel Xeon).", "the change in the force constants, and the supercell's stability, 8 runs: 1 to 2 s each on 4 vCPUs (AMD EPYC).", "r²SCAN force constants in VASP, 9 runs (217 atoms): 618 to 1,191 s each on 32 vCPUs (AMD EPYC, Intel Xeon).", "the change in the force constants, matched between the supercells, 3 runs: 1 to 2 s each on 4 vCPUs (Intel Xeon).", "the T-matrix, and the Boltzmann equation in phono3py, 3 runs: 328 to 388 s each on 16 vCPUs (AMD EPYC, Intel Xeon).", "the scattering's phase shifts, for any resonances, 3 runs: 81 to 100 s each on 16 vCPUs (Intel Xeon).", "HSE06 relaxation in VASP (65 atoms): 329 s on 16 vCPUs (AMD EPYC).", "HSE06 single point, with the orbitals' phases, in VASP (65 atoms): 140 s on 16 vCPUs (AMD EPYC).", "HSE06 force constants in VASP, 2 runs (65 atoms): 1,248 to 3,417 s each on 16 vCPUs (AMD EPYC).", "PBEsol relaxation in VASP (65 atoms): 153 s on 16 vCPUs (Intel Xeon).", "PBEsol force constants in VASP (65 atoms): 540 s on 16 vCPUs (Intel Xeon)."]}